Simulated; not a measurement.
{"formula": "Mg(OH)Cl", "space_group": "P6_3mc", "property": "effective masses", "method": {"name": "r²SCAN+rVV10 without spin–orbit coupling or phonons, as the bare bands' conductivity masses, averaged over each edge's carriers at 300 K", "program": "The DFT code and BoltzTraP2 26.3.1", "known_error": "In our tests against HSE06 with spin–orbit coupling, r²SCAN's mean masses were 8% off for the electrons of 12 semiconductors and 13% off for the holes of nine, which were mostly too light."}, "notes": ["A carrier's mass is the harmonic mean over directions.", "The distance to the next band is the least at one k-point, among the states within 0.1 eV of the edge.", "The remaining notes are on the crystal's structure and ground state.", "The gap in r²SCAN+rVV10 is typically 20 to 30% too narrow, by our tests."], "structure": {"cell": {"a": 3.363, "c": 10.252}, "sites": [["Mg", "2b", "1/3", "2/3", 0], ["O", "2a", 0, 0, 0.0746], ["H", "2a", 0, 0, 0.1691], ["Cl", "2b", "1/3", "2/3", 0.3397]], "relaxed_in": "r²SCAN+rVV10", "starting_structure": "a calculated one from the Open Quantum Materials Database"}, "values": {"electron_mass_mₑ": 0.41, "electron_masses_by_direction_mₑ": {"in the ab plane": 0.45, "along c": 0.36}, "electron_density_of_states_mass_mₑ": 0.41, "effective_density_of_conduction_states_at_300_K_per_cm3": 6.6e+18, "conduction_bottom_at": "Γ", "distance_to_the_next_conduction_band_eV": 1.81, "hole_mass_mₑ": 2.1, "hole_masses_by_direction_mₑ": {"in the ab plane": 1.4, "along c": 19}, "hole_density_of_states_mass_mₑ": 4.6, "effective_density_of_valence_states_at_300_K_per_cm3": 2.4e+20, "valence_top_at": "Γ", "distance_to_the_next_valence_band_eV": 0.0}, "ground_state": {"method": "r²SCAN+rVV10", "program": "dft", "energy_above_hull_meV_per_atom": 26, "magnetic_order": "none"}, "notes_on_the_results": {"notes": ["Two bands meet at the valence top, to within 5 meV.", "The remaining notes are on the crystal's structure and ground state.", "The crystal lies 26 meV per atom above another structure of this formula, one built by analogy with a form of CuOHCl, in space group P2_1/c."]}, "run_times": {"this_property": ["r²SCAN+rVV10 single point with band energies, 4 runs (8 atoms, 147 k-points): from 6 s (bands at 36 k-points) to 11 s (bands at 57 k-points) on 4 vCPUs, summing to 32 s.", "r²SCAN+rVV10 single point with band energies, 2 runs (8 atoms, 147 k-points, bands at 320 k-points): 8 to 14 s each on 16 vCPUs (Intel Xeon).", "BoltzTraP2, band interpolation and Boltzmann transport (8 atoms, 5 bands, 217 irreducible k-points): 24 s on 4 vCPUs (AMD EPYC).", "Together these used 9.6 vCPU-minutes."]}}